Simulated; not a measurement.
{"formula": "ScV2O6", "space_group": "Cm", "property": "effective masses", "method": {"name": "r²SCAN+U without spin–orbit coupling or phonons, as the bare bands' conductivity masses, averaged over each edge's carriers at 300 K", "program": "The DFT code and BoltzTraP2 26.3.1"}, "notes": ["A carrier's mass is the harmonic mean over directions.", "The distance to the next band is the least at one k-point, among the states within 0.1 eV of the edge.", "The masses are averaged over magnetic domains.", "The moments are held in their order, which a real crystal may have lost at 300 K. Another order, even of nearly the same energy, can halve or double a heavy mass.", "Values are capped at 50 mₑ. A heavier mass is only rough, and the interpolation's noise can make it far too light.", "These masses can depend strongly on the U, and with the same U two codes differed by a quarter in one of our tests. Real carriers in such a crystal may hop as small polarons, which are left out.", "The remaining notes are on the crystal's structure and ground state.", "r²SCAN+U can choose the wrong magnetic order, or give one to a crystal that really has none.", "A U can give moments to a compound with one d electron that really has none, as it does the metal SrVO₃, and VO₂, whose ions really pair."], "caution": "Some of these results are doubtful; see the notes after them.", "structure": {"cell": {"a": 9.473, "b": 3.617, "c": 6.552, "beta": 115.88}, "sites": [["Sc", "2a", 0, 0, 0], ["V", "2a", 0.1463, 0, 0.6026], ["V", "2a", 0.7835, 0, 0.3406], ["O", "2a", 0.2289, 0, 0.3635], ["O", "2a", 0.304, 0, 0.8501], ["O", "2a", 0.6087, 0, 0.0609], ["O", "2a", 0.6545, 0, 0.5391], ["O", "2a", 0.9271, 0, 0.2522], ["O", "2a", 0.9847, 0, 0.6646]], "relaxed_in": "r²SCAN+U (U = 1 eV on V)", "starting_structure": "a calculated one from the Alexandria database"}, "values": {"electron_mass_mₑ": 4.6, "electron_masses_by_direction_mₑ": {"along b": 1.8, "at 12° from a": 13, "at 12° from the normal to the ab plane": 36}, "electron_density_of_states_mass_mₑ": 8.7, "effective_density_of_conduction_states_at_300_K_per_cm3": 6.4e+20, "distance_to_the_next_conduction_band_of_its_spin_eV": 0.03, "hole_mass_mₑ": 15, "hole_masses_by_direction_mₑ": {"along b": 6.1, "at 11° from a": 43, "at 11° from the normal to the ab plane": "over 50"}, "hole_density_of_states_mass_mₑ": 14, "effective_density_of_valence_states_at_300_K_per_cm3": 1.4e+21, "distance_to_the_next_valence_band_of_its_spin_eV": 1.76}, "ground_state": {"method": "r²SCAN+U", "program": "dft", "energy_above_hull_meV_per_atom": 52, "magnetic_order": "antiferromagnetic"}, "notes_on_the_results": {"notes": ["Holes: 6.08 mₑ along b, 42.7 at 11° from a and 76 at 11° from the normal to the ab plane, with a harmonic mean of 14.9. Their density-of-states mass, with all bands and valleys, is 14.5 mₑ. At the edge's own wavevector, the next band of its spin lies 1.90 eV lower. Among the states within 0.1 eV of the edge, that vertical distance falls to about 1.76 eV.", "The gap of these bands, 0.99 eV, is well under HSE06's, 2.38, but HSE06 can overstate the gaps of such compounds, so either may be the nearer.", "The magnetic cell is twice as large as the crystal's primitive cell. That folds the bands, so the next band can be the same one, brought from another wavevector."], "on_the_method": {"known_error": "We have no test on magnets or on bands as narrow as its electrons' and holes', whose masses depend strongly on the functional and the U, and whose real carriers often hop as small polarons."}}, "run_times": {"this_property": ["r²SCAN+U single point with band energies, 6 runs (18 atoms, 200 k-points, spin-polarised): from 18 s (bands at 2 k-points) to 2.1 min (bands at 320 k-points) on 16 vCPUs, summing to 5.9 min.", "BoltzTraP2, band interpolation and Boltzmann transport (18 atoms, 10 bands, 668 irreducible k-points): 13 s on 4 vCPUs (Intel Xeon).", "Together these used 95 vCPU-minutes."]}}